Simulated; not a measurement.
{"material": "ZrO2 with Sr on 6.25% of the cation sites and Ta on 12.5% of the cation sites, stress-free", "wanted": "its permittivity, stiffness and piezoelectric constants", "series": ["Fluorite oxides with 2 Sr on cation sites and 4 Ta on cation sites, in a cell of 32 formula units, stress-free: the host changes", "ZrO2 with 2 X on cation sites and 4 Ta on cation sites, in a cell of 32 formula units, stress-free: the element X changes", "ZrO2 with n Sr on cation sites and 2n Ta on cation sites, in a cell of 32 formula units, stress-free: the number n changes"], "method": "Plane-wave PAW DFT in our DFT code, at 0 K, in a neutral periodic cell of 32 formula units, Zr26Ta4Sr2O64, with a smooth cutoff centred at 570 eV (510 in HSE06). Structures were searched with the learned potential PET-MAD, and relaxed on the forces of r²SCAN+rVV10. The cations are in one fixed quasi-random arrangement. The search for the tetragonal phase leans against forms in which Hf and Zr lose their eighth bond, so such a form can lie lower. The cell's edges are relaxed and its angles held, but for the monoclinic one. Values in r²SCAN, PBEsol, LDA and HSE06 are each relaxed again in that functional, on its own lattice. Gaps are between the last filled and the first empty level on four k-points that include Γ, after a search for lower electronic states. Optical permittivities and Born charges are by perturbation theory, on k-points that our DFT code refines. The ions' harmonic response, the stiffness and the Berry phases are by finite differences on the k-point (¼, ¼, ¼), and in HSE06 on those four points.", "definitions": "Permittivities are relative and at fixed strain, stiffnesses are at fixed field, and piezoelectric constants are the proper ones. All are those of one domain, with no part from moving walls, hopping defects or a change of phase. Axes 1, 2 and 3 are x, y and z, which lie along or near each cell's a, b and c. In the polar phase a is the long axis, and c points along the polarisation as counted from the fluorite structure. The tetragonal phase has a cell like the fluorite's, and its fourfold axis is that of its largest shift, which is usually a. d33f is along c, with the plane across it clamped. A mean is a third of the trace. The effective polar frequency is that at which one vibration with all the Born charges' strength would give the ions' part of the permittivity. The shifts are means along axis 3, for a field or a strain along it, and linearity is tested only there. Coordinations are Hoppe's effective ones.", "known_errors": ["Mean errors of r²SCAN+rVV10 against measurements at room temperature, with marks that were set beforehand: monoclinic and polar fluorites' static permittivity, 17% on 4 values (mark 25%); bulk yttria-stabilised zirconia's static permittivity, 21% on 4 values (mark 20%) and 44% on 1 change with doping, which misses; doped tetragonal and cubic films' static permittivity, 41% on 6 values (mark 25%), which misses; yttria-stabilised zirconia's optical permittivity, 9% on 1 value (mark 10%).", "For HfO2 and its alloys alone, the sizes were off by these amounts: static permittivity −31 to +145% (8 values).", "For ZrO2 and its alloys alone, the sizes were off by these amounts: static permittivity −11 to +27% (6 values); optical permittivity +9% (1 value).", "Laboratories differ by up to about half on these permittivities. Stiffnesses, piezoelectric constants, strained films and uncompensated vacancies weren't checked against measurements.", "Against denser k-meshes, in one or two doped cells, the semilocal permittivities, stiffnesses and e33 moved by 0.2% at most, and the shears' e by under 2%, but the one k-point splits tetragonal HfO2's two equal principal values by up to 6%.", "In 16 polar cells VASP, along our DFT code's patterns of shifts, differed on average by 2.9% in the ions' part of ε33, 3.7% in e33 and 0.6% in C33.", "In 3 doped hafnias, the standard deviation between two or three quasi-random arrangements was 0 to 2% in the monoclinic phase's mean static permittivity, 1 to 5% in the polar one's, 18 to 39% in the tetragonal one's and 7 to 43% in e33.", "In 5 doped zirconias, the standard deviation between two or three quasi-random arrangements was 0 to 1% in the monoclinic phase's mean static permittivity, 1 to 10% in the polar one's, 2 to 7% in the tetragonal one's and 3 to 32% in e33."], "doubts": ["Some of these results are doubtful; see the notes after them."], "phases": {"polar orthorhombic (Pca2₁)": {"mean_static_permittivity": {"r²SCAN+rVV10": 28.5, "r²SCAN": 30.3, "PBEsol": 29.7, "LDA": 27.6, "HSE06": 29.3}, "static_permittivity_11_22_33": {"r²SCAN+rVV10": [22.4, 32.0, 31.1], "r²SCAN": [22.8, 34.4, 33.6], "PBEsol": [23.8, 33.9, 31.4], "LDA": [22.4, 30.8, 29.5], "HSE06": [22.1, 33.2, 32.6]}, "mean_optical_permittivity": {"r²SCAN+rVV10": 5.05, "r²SCAN": 5.02, "PBEsol": 5.51, "LDA": 5.51, "HSE06": 4.67}, "e33_C_per_m2": {"r²SCAN+rVV10": -1.4, "r²SCAN": -1.47, "PBEsol": -1.23, "LDA": -1.37, "HSE06": -1.56}, "e31_C_per_m2": {"r²SCAN+rVV10": -2.14, "r²SCAN": -2.84, "PBEsol": -1.9, "LDA": -1.28, "HSE06": -3.19}, "e32_C_per_m2": {"r²SCAN+rVV10": -2.16, "r²SCAN": -2.32, "PBEsol": -1.95, "LDA": -1.88, "HSE06": -2.29}, "e15_C_per_m2": {"r²SCAN+rVV10": -0.17, "r²SCAN": -0.28, "PBEsol": -0.15, "LDA": -0.03, "HSE06": -0.36}, "e24_C_per_m2": {"r²SCAN+rVV10": 0.96, "r²SCAN": 0.95, "PBEsol": 1.01, "LDA": 1.03, "HSE06": 0.78}, "d33_pm_per_V": {"r²SCAN+rVV10": -1.1, "r²SCAN": -0.8, "PBEsol": -0.9, "LDA": -1.9, "HSE06": -1.1}, "d31_pm_per_V": {"r²SCAN+rVV10": -4.8, "r²SCAN": -8.7, "PBEsol": -4.2, "LDA": -1.1, "HSE06": -11.4}, "d32_pm_per_V": {"r²SCAN+rVV10": -4.0, "r²SCAN": -3.7, "PBEsol": -3.8, "LDA": -4.0, "HSE06": -2.9}, "d15_pm_per_V": {"r²SCAN+rVV10": -2.3, "r²SCAN": -4.6, "PBEsol": -2.2, "LDA": -0.4, "HSE06": -6.4}, "d24_pm_per_V": {"r²SCAN+rVV10": 12.5, "r²SCAN": 12.8, "PBEsol": 14.2, "LDA": 13.4, "HSE06": 10.1}, "d33f_pm_per_V": {"r²SCAN+rVV10": -3.75, "r²SCAN": -3.97, "PBEsol": -3.38, "LDA": -3.62, "HSE06": -4.16}, "C11_C22_C33_GPa": {"r²SCAN+rVV10": [315, 362, 373], "r²SCAN": [270, 356, 366], "PBEsol": [311, 352, 361], "LDA": [359, 374, 380], "HSE06": [247, 366, 371]}, "C23_C13_C12_GPa": {"r²SCAN+rVV10": [128, 103, 126], "r²SCAN": [123, 83, 105], "PBEsol": [127, 106, 127], "LDA": [137, 128, 153], "HSE06": [121, 68, 96]}, "C44_C55_C66_GPa": {"r²SCAN+rVV10": [78, 72, 105], "r²SCAN": [75, 61, 98], "PBEsol": [72, 68, 100], "LDA": [77, 78, 109], "HSE06": [78, 57, 98]}, "Hill_bulk_and_shear_moduli_GPa": {"r²SCAN+rVV10": [195, 95], "r²SCAN": [177, 89], "PBEsol": [193, 90], "LDA": [216, 97], "HSE06": [168, 89]}, "gap_eV": {"r²SCAN+rVV10": 4.04, "r²SCAN": 4.07, "PBEsol": 3.54, "LDA": 3.51, "HSE06": 5.23}, "lattice_constants_A": {"r²SCAN+rVV10": [5.281, 5.069, 5.121], "r²SCAN": [5.303, 5.081, 5.134], "PBEsol": [5.267, 5.061, 5.11], "LDA": [5.217, 5.025, 5.071], "HSE06": [5.29, 5.067, 5.12]}, "what_explains_them_in_r²SCAN+rVV10": {"volume_per_cation_site_A3": 34.27, "density_g_per_cm3": 6.503, "by_element": {"Ta": {"coordination": 6.4, "bond_A": 2.039, "bader_charge_e": 3.03, "mean_born_charge_e": 6.29, "shift_against_O_pm_per_MV_per_cm": 1.0, "shift_against_O_pm_per_percent_of_strain": -1.12}, "Zr": {"coordination": 6.6, "bond_A": 2.142, "bader_charge_e": 2.69, "mean_born_charge_e": 5.4, "shift_against_O_pm_per_MV_per_cm": 1.15, "shift_against_O_pm_per_percent_of_strain": -1.06}, "Sr": {"coordination": 6.9, "bond_A": 2.398, "bader_charge_e": 1.59, "mean_born_charge_e": 2.64, "shift_against_O_pm_per_MV_per_cm": 1.01, "shift_against_O_pm_per_percent_of_strain": -1.19}, "O": {"coordination": 3.2, "bond_A": 2.13, "bader_charge_e": -1.33, "mean_born_charge_e": -2.67}}, "largest_shear_stress_that_the_held_shape_leaves_GPa": 0.4, "anions'_mean_polar_shift_A": 0.255, "effective_polar_frequency_per_cm": 280, "ions'_part_of_the_permittivity_33": {"linear": 26.1, "between fields of ±1 MV/cm": 26.3}, "with_the_ions_clamped": {"e33_C_per_m2": 0.61, "C33_GPa": 428}, "ions'_part_of_e33_C_per_m2": {"linear": -2.01, "between strains of ±0.5%": -2.02}}}, "tetragonal (P4₂/nmc)": {"mean_static_permittivity": {"r²SCAN+rVV10": 38.3, "r²SCAN": 37.2, "PBEsol": 35.0, "LDA": 45.9, "HSE06": 35.2}, "static_permittivity's_principal_values": {"r²SCAN+rVV10": [19.3, 46.0, 49.5], "r²SCAN": [19.4, 37.4, 54.7], "PBEsol": [20.5, 38.4, 46.0], "LDA": [24.6, 52.0, 61.3], "HSE06": [19.3, 32.5, 53.9]}, "mean_optical_permittivity": {"r²SCAN+rVV10": 4.98, "r²SCAN": 4.93, "PBEsol": 5.43, "LDA": 5.59, "HSE06": 4.59}, "Hill_bulk_and_shear_moduli_GPa": {"r²SCAN+rVV10": [125, 44]}, "gap_eV": {"r²SCAN+rVV10": 4.25, "r²SCAN": 4.26, "PBEsol": 3.75, "LDA": 3.43, "HSE06": 5.44}, "lattice_constants_A": {"r²SCAN+rVV10": [5.303, 5.096, 5.114], "r²SCAN": [5.348, 5.11, 5.135], "PBEsol": [5.286, 5.086, 5.104], "LDA": [5.123, 5.051, 5.065], "HSE06": [5.339, 5.098, 5.123]}, "share_of_Hf_and_Zr_with_eight_bonds_of_those_that_vacancies_allow": {"r²SCAN+rVV10": 0.35, "r²SCAN": 0.31, "PBEsol": 0.35, "LDA": 0.88, "HSE06": 0.31}, "what_explains_them_in_r²SCAN+rVV10": {"volume_per_cation_site_A3": 34.55, "density_g_per_cm3": 6.451, "by_element": {"Ta": {"coordination": 5.5, "bond_A": 1.976, "bader_charge_e": 3.02, "mean_born_charge_e": 6.3, "shift_against_O_pm_per_MV_per_cm": 1.56}, "Zr": {"coordination": 6.2, "bond_A": 2.135, "bader_charge_e": 2.69, "mean_born_charge_e": 5.41, "shift_against_O_pm_per_MV_per_cm": 1.99}, "Sr": {"coordination": 7.8, "bond_A": 2.44, "bader_charge_e": 1.6, "mean_born_charge_e": 2.59, "shift_against_O_pm_per_MV_per_cm": 1.51}, "O": {"coordination": 3.0, "bond_A": 2.115, "bader_charge_e": -1.33, "mean_born_charge_e": -2.67}}, "largest_shear_stress_that_the_held_shape_leaves_GPa": 0.6, "anions'_mean_tetragonal_shift_along_a_b_c_A": [0.33, 0.05, 0.02], "effective_polar_frequency_per_cm": 234, "ions'_part_of_the_permittivity_33": {"linear": 41.2, "between fields of ±1 MV/cm": 43.9}}}, "monoclinic (P2₁/c)": {"mean_static_permittivity": {"r²SCAN+rVV10": 21.0, "r²SCAN": 21.6, "PBEsol": 21.9, "LDA": 20.5, "HSE06": 21.0}, "static_permittivity's_principal_values": {"r²SCAN+rVV10": [16.7, 22.3, 23.9], "r²SCAN": [17.2, 23.0, 24.7], "PBEsol": [17.5, 23.1, 25.1], "LDA": [16.4, 21.5, 23.4], "HSE06": [16.9, 22.1, 23.8]}, "mean_optical_permittivity": {"r²SCAN+rVV10": 4.91, "r²SCAN": 4.87, "PBEsol": 5.33, "LDA": 5.33, "HSE06": 4.52}, "Hill_bulk_and_shear_moduli_GPa": {"r²SCAN+rVV10": [162, 89]}, "gap_eV": {"r²SCAN+rVV10": 3.95, "r²SCAN": 3.96, "PBEsol": 3.45, "LDA": 3.43, "HSE06": 5.1}, "lattice_constants_A": {"r²SCAN+rVV10": [5.285, 5.144, 5.238], "r²SCAN": [5.328, 5.17, 5.235], "PBEsol": [5.292, 5.145, 5.221], "LDA": [5.233, 5.1, 5.19], "HSE06": [5.33, 5.169, 5.209]}, "what_explains_them_in_r²SCAN+rVV10": {"angles_deg": [90.0, 90.0, 98.9], "volume_per_cation_site_A3": 35.17, "density_g_per_cm3": 6.336, "by_element": {"Ta": {"coordination": 6.3, "bond_A": 2.035, "bader_charge_e": 3.02, "mean_born_charge_e": 6.19, "shift_against_O_pm_per_MV_per_cm": 0.6}, "Zr": {"coordination": 6.6, "bond_A": 2.142, "bader_charge_e": 2.68, "mean_born_charge_e": 5.33, "shift_against_O_pm_per_MV_per_cm": 0.63}, "Sr": {"coordination": 6.8, "bond_A": 2.384, "bader_charge_e": 1.59, "mean_born_charge_e": 2.63, "shift_against_O_pm_per_MV_per_cm": 0.54}, "O": {"coordination": 3.3, "bond_A": 2.13, "bader_charge_e": -1.33, "mean_born_charge_e": -2.64}}, "largest_shear_stress_that_the_held_shape_leaves_GPa": 0.8, "effective_polar_frequency_per_cm": 333, "ions'_part_of_the_permittivity_33": {"linear": 17.3, "between fields of ±1 MV/cm": 17.4}}}}, "changes": {"from": "ZrO2, stress-free", "the polar phase's mean static permittivity": {"r²SCAN+rVV10": 3.5, "r²SCAN": 4.5, "PBEsol": 3.3, "LDA": 3.1, "HSE06": 4.5, "methods_agree_on_the_sign": "yes"}, "the polar phase's e33, in C/m²": {"r²SCAN+rVV10": 0.26, "r²SCAN": 0.01, "PBEsol": 0.33, "LDA": 0.41, "HSE06": -0.15, "methods_agree_on_the_sign": "no"}, "the polar phase's d33 with its plane clamped, in pm/V": {"r²SCAN+rVV10": 0.68, "r²SCAN": -0.07, "PBEsol": 0.91, "LDA": 1.14, "HSE06": -0.6, "methods_agree_on_the_sign": "no"}, "the tetragonal phase's mean static permittivity": {"r²SCAN+rVV10": -10.4, "r²SCAN": -19.6, "PBEsol": -16.5, "LDA": 5.7, "HSE06": -17.1, "methods_agree_on_the_sign": "no"}, "the monoclinic phase's mean static permittivity": {"r²SCAN+rVV10": 1.2, "r²SCAN": 1.5, "PBEsol": 1.3, "LDA": 1.0, "HSE06": 1.8, "methods_agree_on_the_sign": "yes"}}, "r²SCAN+rVV10_structure_of_the_polar_phase": {"cell_A": [[10.562, 0.0, 0.0], [0.0, 10.139, 0.0], [0.0, 0.0, 10.242]], "fractional_positions": {"Ta": "0.9829 0.9892 0.9966; 0.4816 0.4884 0.5010; 0.5202 0.2590 0.2450; 0.2653 0.4862 0.7563", "Zr": "0.9846 0.9931 0.5018; 0.0135 0.7552 0.7494; 0.0198 0.7565 0.2503; 0.9864 0.4918 0.0013; 0.9832 0.4940 0.4999; 0.0129 0.2597 0.7510; 0.0131 0.2623 0.2523; 0.7613 0.9864 0.7519; 0.7667 0.9947 0.2485; 0.7283 0.7565 0.0052; 0.7392 0.7629 0.4968; 0.7658 0.4998 0.2467; 0.7385 0.2559 0.9934; 0.7369 0.2574 0.4994; 0.4860 0.9877 0.0002; 0.4857 0.9920 0.5030; 0.5173 0.7603 0.2612; 0.5016 0.5022 0.9978; 0.5112 0.2515 0.7456; 0.2629 0.9941 0.7487; 0.2649 0.9935 0.2483; 0.2381 0.7564 0.0047; 0.2353 0.7614 0.5025; 0.2684 0.4929 0.2483; 0.2366 0.2526 0.9979; 0.2327 0.2598 0.4996", "Sr": "0.7550 0.4965 0.7486; 0.5041 0.7501 0.7470", "O": "0.8626 0.8530 0.8786; 0.8864 0.8581 0.6266; 0.8676 0.8605 0.3717; 0.8976 0.8673 0.1236; 0.9424 0.5995 0.8365; 0.8316 0.6039 0.5569; 0.9406 0.5903 0.3177; 0.8291 0.5971 0.0805; 0.8809 0.3424 0.8827; 0.8903 0.3490 0.6158; 0.8605 0.3623 0.3719; 0.8894 0.3562 0.1260; 0.9361 0.0822 0.8290; 0.8199 0.0921 0.5709; 0.9303 0.0971 0.3230; 0.8185 0.0838 0.0630; 0.6248 0.9045 0.8848; 0.6381 0.8943 0.6189; 0.6168 0.9027 0.3743; 0.6353 0.8890 0.1313; 0.6443 0.6333 0.8877; 0.5761 0.6377 0.5496; 0.6915 0.6672 0.3234; 0.5748 0.6433 0.1124; 0.5996 0.3673 0.8831; 0.6161 0.3866 0.6048; 0.6022 0.3952 0.3650; 0.6451 0.3844 0.1253; 0.6878 0.1597 0.8134; 0.5723 0.1527 0.5704; 0.6829 0.1670 0.3146; 0.5683 0.1538 0.0850; 0.3499 0.8689 0.8831; 0.3701 0.8694 0.6136; 0.3663 0.8656 0.3720; 0.3885 0.8532 0.1261; 0.4159 0.5610 0.8285; 0.3251 0.5902 0.5822; 0.4307 0.5920 0.3397; 0.3262 0.5900 0.0765; 0.3512 0.3405 0.8643; 0.3813 0.3657 0.6246; 0.3680 0.3576 0.3756; 0.3995 0.3536 0.1279; 0.4345 0.0881 0.8240; 0.3245 0.1063 0.5794; 0.4370 0.1076 0.3182; 0.3182 0.0920 0.0744; 0.1042 0.8879 0.8816; 0.1315 0.8967 0.6270; 0.1167 0.8931 0.3756; 0.1377 0.8958 0.1227; 0.1914 0.6525 0.8162; 0.0758 0.6587 0.5725; 0.1894 0.6600 0.3217; 0.0783 0.6539 0.0779; 0.1224 0.4011 0.8707; 0.1390 0.3953 0.6283; 0.1156 0.3943 0.3739; 0.1413 0.3831 0.1237; 0.1758 0.1552 0.8253; 0.0708 0.1580 0.5724; 0.1826 0.1582 0.3217; 0.0617 0.1437 0.0679"}}, "notes_on_the_results": {"doubts": ["In r²SCAN+rVV10, r²SCAN, PBEsol and HSE06 the tetragonal cell has distorted with the cell's own period, and only 31 to 35% of the Hf and Zr that could have eight bonds keep them. That can halve its permittivity. The other methods are in a less distorted form.", "The tetragonal phase's atoms moved further after its cell was relaxed, which leaves a stress of 0.6 GPa in r²SCAN+rVV10 and 0.8 GPa in PBEsol."]}, "run_times": ["one phase's search with PET-MAD, and its r²SCAN+rVV10 relaxations in our DFT code, 6 runs (96 atoms): 223 to 1,511 s each on 8 vCPUs (Intel Xeon).", "r²SCAN+rVV10 relaxations and responses to fields and strains, for 3 phases, in our DFT code (96 atoms): 3,538 s on 16 vCPUs (AMD EPYC 9R45).", "the phases relaxed again in r²SCAN, in our DFT code, with steps from PET-MAD (96 atoms): 228 s on 8 vCPUs (Intel Xeon).", "r²SCAN relaxations and responses to fields and strains, for 3 phases, in our DFT code (96 atoms): 1,304 s on 16 vCPUs (AMD EPYC).", "the phases relaxed again in PBEsol, in our DFT code, with steps from PET-MAD (96 atoms): 117 s on 8 vCPUs (Intel Xeon).", "PBEsol relaxations and responses to fields and strains, for 3 phases, in our DFT code (96 atoms): 2,642 s on 16 vCPUs (Intel Xeon).", "the phases relaxed again in LDA, in our DFT code, with steps from PET-MAD (96 atoms): 312 s on 8 vCPUs (Intel Xeon).", "LDA relaxations and responses to fields and strains, for 3 phases, in our DFT code (96 atoms): 1,087 s on 16 vCPUs (Intel Xeon).", "HSE06 relaxations and responses to fields and strains, for 3 phases, in our DFT code (96 atoms): 411 s on one H100."]}